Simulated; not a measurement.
{"formula": "WOF4", "space_group": "P-1", "property": "cell", "units": {"volume": "Å³ per atom", "a": "Å", "b": "Å", "c": "Å", "α": "degrees", "β": "degrees", "γ": "degrees"}, "notes": ["A calculated cell leaves out zero-point and thermal expansion, unless its method names them.", "The real crystal has rings of four W joined through F, with O and F mixed on outer sites. This is an ordered model of it, in P-1.", "The ground states with a U are in PBE+U (U = 6.2 eV on W).", "A method without structure_from relaxed the crystal itself. Its time sums all of its runs on this crystal, with any search of magnetic orders. A method with structure_from starts from that ground state, whose runs its time leaves out, and so does one with relaxed_again_from, which then relaxes the crystal by its own method. Runs on elements and free atoms, which many crystals share, are mostly left out too. Machines differ, so like runs' times can differ severalfold. K-points are counted before symmetry."], "caution": "Some of these results are doubtful; see the notes after them.", "calculated": {"learned potentials": [{"method": "PET-MAD (a learned potential that was trained on r²SCAN), at its own relaxed structure and not DFT's", "program": "UPET 0.3.1; MACE 0.3.16; ASE 3.30", "calculation": "a look by learned potentials", "notes": ["If its parts are held together only weakly, the volume can be far off, since the energy then changes little with the gaps between them and no potential has dispersion."], "caution": "Some of these results are doubtful; see the notes after them.", "values": {"volume": 14.7}, "vCPU_hours": 1.5, "longest_run": "The learned potentials MACE-MPA-0, PET-MAD, PET-OMat and PET-OMATPES, relaxation in each (62 atoms): 2.8 min on 4 vCPUs (AMD EPYC)", "time_is_shared_with": ["PET-OMATPES"], "notes_on_the_results": {"notes": ["The two that learned r²SCAN differ by 4% in volume, so the structure above is doubtful, and the other's may be the nearer to r²SCAN's own."]}}, {"method": "PET-OMATPES (a learned potential that was trained on r²SCAN), at its own relaxed structure and not DFT's", "program": "UPET 0.3.1; MACE 0.3.16; ASE 3.30", "calculation": "a look by learned potentials", "notes": ["If its parts are held together only weakly, the volume can be far off, since the energy then changes little with the gaps between them and no potential has dispersion."], "caution": "Some of these results are doubtful; see the notes after them.", "values": {"volume": 14.15}, "vCPU_hours": 1.5, "longest_run": "The learned potentials MACE-MPA-0, PET-MAD, PET-OMat and PET-OMATPES, relaxation in each (62 atoms): 2.8 min on 4 vCPUs (AMD EPYC)", "time_is_shared_with": ["PET-MAD"], "notes_on_the_results": {"notes": ["The two that learned r²SCAN differ by 4% in volume, so the structure above is doubtful, and the other's may be the nearer to r²SCAN's own."]}}], "the local density approximation": [{"method": "LDA", "program": "our DFT code", "values": {"volume": 13.02, "a": 4.863, "b": 8.369, "c": 8.389, "α": 112.61, "β": 94.1, "γ": 94.31}, "vCPU_hours": 0.42, "longest_run": "Our DFT code, LDA relaxation (24 atoms, 36 k-points, 10 steps): 17 s on 16 vCPUs (AMD EPYC)"}], "GGAs": [{"method": "BLYP", "program": "our DFT code", "caution": "Some of these results are doubtful; see the notes after them.", "values": {"volume": 66.13, "a": 10.144, "b": 12.898, "c": 13.102, "α": 111.55, "β": 86.1, "γ": 87.89}, "vCPU_hours": 2.5, "longest_run": "Our DFT code, BLYP relaxation, unconverged (24 atoms, 36 k-points, 30 steps): 5.0 min on 16 vCPUs (Intel Xeon)"}, {"method": "PBE", "program": "VASP 6.6.1", "caution": "Some of these results are doubtful; see the notes after them.", "values": {"volume": 20.2, "a": 5.927, "b": 9.308, "c": 9.388, "α": 110.55, "β": 90.81, "γ": 90.56}}, {"method": "PBE", "program": "our DFT code", "caution": "Some of these results are doubtful; see the notes after them.", "values": {"volume": 19.98, "a": 5.89, "b": 9.282, "c": 9.355, "α": 110.36, "β": 90.54, "γ": 90.45}, "vCPU_hours": 1.1, "longest_run": "Our DFT code, PBE relaxation (24 atoms, 24 k-points, 11 steps): 78 s on 16 vCPUs (AMD EPYC)"}, {"method": "PBEsol", "program": "our DFT code", "caution": "Some of these results are doubtful; see the notes after them.", "values": {"volume": 18.84, "a": 5.823, "b": 9.054, "c": 9.155, "α": 110.41, "β": 91.46, "γ": 90.55}, "vCPU_hours": 0.59, "longest_run": "Our DFT code, PBEsol relaxation (24 atoms, 36 k-points, 17 steps): 31 s on 16 vCPUs (AMD EPYC)"}, {"method": "PBEsol", "program": "VASP 6.6.1", "caution": "Some of these results are doubtful; see the notes after them.", "values": {"volume": 18.78, "a": 5.788, "b": 9.097, "c": 9.161, "α": 110.72, "β": 91.56, "γ": 91.04}}, {"method": "revPBE", "program": "our DFT code", "caution": "Some of these results are doubtful; see the notes after them.", "values": {"volume": 28.33, "a": 6.659, "b": 10.29, "c": 10.481, "α": 108.78, "β": 90.75, "γ": 90.06}, "vCPU_hours": 0.96, "longest_run": "Our DFT code, revPBE relaxation (24 atoms, 18 k-points, 13 steps): 1.7 min on 16 vCPUs (AMD EPYC)"}, {"method": "RPBE", "program": "our DFT code", "caution": "Some of these results are doubtful; see the notes after them.", "values": {"volume": 22.72, "a": 6.095, "b": 9.739, "c": 9.778, "α": 110.04, "β": 89.33, "γ": 89.69}, "vCPU_hours": 0.63, "longest_run": "Our DFT code, RPBE relaxation (24 atoms, 36 k-points, 18 steps): 41 s on 16 vCPUs (AMD EPYC)"}], "GGAs with dispersion forces": [{"method": "BEEF-vdW", "program": "VASP 6.6.1", "values": {"volume": 16.24, "a": 5.294, "b": 8.909, "c": 8.938, "α": 111.96, "β": 92.48, "γ": 92.81}}, {"method": "optB86b-vdW", "program": "VASP 6.6.1", "values": {"volume": 14.5, "a": 5.067, "b": 8.641, "c": 8.669, "α": 112.5, "β": 93.76, "γ": 93.92}}, {"method": "optB88-vdW", "program": "VASP 6.6.1", "values": {"volume": 14.34, "a": 5.04, "b": 8.621, "c": 8.651, "α": 112.59, "β": 93.94, "γ": 94.09}}, {"method": "PBE+D3", "program": "our DFT code", "caution": "Some of these results are doubtful; see the notes after them.", "values": {"volume": 15.48, "a": 5.214, "b": 8.778, "c": 8.803, "α": 112.17, "β": 92.87, "γ": 93.17}, "vCPU_hours": 0.53, "longest_run": "Our DFT code, PBE+D3 single point with band energies (24 atoms, 36 k-points, bands at 114 k-points): 29 s on 16 vCPUs (Intel Xeon)"}, {"method": "rev-vdW-DF2", "program": "VASP 6.6.1", "values": {"volume": 14.86, "a": 5.119, "b": 8.693, "c": 8.722, "α": 112.39, "β": 93.45, "γ": 93.61}}, {"method": "revPBE+D3", "program": "our DFT code", "caution": "Some of these results are doubtful; see the notes after them.", "values": {"volume": 15.87, "a": 5.242, "b": 8.871, "c": 8.896, "α": 112.25, "β": 93.12, "γ": 93.41}, "vCPU_hours": 0.42, "longest_run": "Our DFT code, revPBE+D3 single point (24 atoms, 36 k-points, spin-polarised): 24 s on 16 vCPUs (Intel Xeon)"}, {"method": "rVV10", "program": "VASP 6.6.1", "values": {"volume": 14.2, "a": 5.007, "b": 8.613, "c": 8.639, "α": 112.69, "β": 94.16, "γ": 94.3}}, {"method": "vdW-DF-cx", "program": "VASP 6.6.1", "values": {"volume": 15.78, "a": 5.282, "b": 8.794, "c": 8.83, "α": 112.07, "β": 92.66, "γ": 92.74}}, {"method": "vdW-DF2", "program": "VASP 6.6.1", "values": {"volume": 15.12, "a": 5.122, "b": 8.776, "c": 8.806, "α": 112.57, "β": 93.7, "γ": 93.9}}, {"method": "vdW-DF3-opt2", "program": "VASP 6.6.1", "values": {"volume": 14.35, "a": 5.044, "b": 8.617, "c": 8.644, "α": 112.53, "β": 93.8, "γ": 93.91}}], "meta-GGAs": [{"method": "LAK", "program": "VASP 6.6.1", "values": {"volume": 13.54, "a": 4.91, "b": 8.507, "c": 8.524, "α": 112.75, "β": 94.41, "γ": 94.56}}, {"method": "MS2", "program": "VASP 6.6.1", "values": {"volume": 16.35, "a": 5.388, "b": 8.834, "c": 8.874, "α": 111.33, "β": 92.29, "γ": 92.26}}, {"method": "r²SCAN", "program": "our DFT code", "values": {"volume": 14.74, "a": 5.097, "b": 8.673, "c": 8.701, "α": 112.23, "β": 93.54, "γ": 93.78}, "vCPU_hours": 0.59, "longest_run": "Our DFT code, r²SCAN single point (24 atoms, 36 k-points, spin-polarised): 27 s on 16 vCPUs (Intel Xeon)"}, {"method": "r²SCAN", "program": "VASP 6.6.1", "values": {"volume": 14.81, "a": 5.099, "b": 8.695, "c": 8.724, "α": 112.29, "β": 93.61, "γ": 93.71}}, {"method": "r²SCAN", "program": "ABINIT 10.8.3", "values": {"volume": 14.71, "a": 5.09, "b": 8.671, "c": 8.7, "α": 112.24, "β": 93.69, "γ": 93.7}}, {"method": "r²SCAN+D3", "program": "our DFT code", "caution": "Some of these results are doubtful; see the notes after them.", "values": {"volume": 13.97, "a": 4.985, "b": 8.556, "c": 8.578, "α": 112.52, "β": 93.97, "γ": 94.15}, "vCPU_hours": 0.52, "longest_run": "Our DFT code, r²SCAN+D3 relaxation (24 atoms, 36 k-points, 8 steps): 25 s on 16 vCPUs (Intel Xeon)"}, {"method": "r²SCAN+D4", "program": "our DFT code", "values": {"volume": 14.08, "a": 5.001, "b": 8.573, "c": 8.596, "α": 112.49, "β": 93.91, "γ": 94.1}, "vCPU_hours": 0.51, "longest_run": "Our DFT code, r²SCAN+D4 single point with band energies (24 atoms, 36 k-points, bands at 113 k-points): 38 s on 16 vCPUs (Intel Xeon)"}, {"method": "r²SCAN+rVV10", "program": "our DFT code", "values": {"volume": 13.5, "a": 4.915, "b": 8.484, "c": 8.504, "α": 112.67, "β": 94.3, "γ": 94.47}, "vCPU_hours": 0.43, "longest_run": "Our DFT code, r²SCAN+rVV10 relaxation (24 atoms, 36 k-points, 9 steps): 21 s on 16 vCPUs (AMD EPYC)"}, {"method": "SCAN", "program": "VASP 6.6.1", "values": {"volume": 14.37, "a": 5.06, "b": 8.598, "c": 8.636, "α": 112.41, "β": 93.87, "γ": 93.75}}], "functionals with a Hubbard U": [{"method": "PBE+U", "program": "our DFT code", "caution": "Some of these results are doubtful; see the notes after them.", "values": {"volume": 20.12, "a": 5.874, "b": 9.314, "c": 9.423, "α": 110.38, "β": 91.45, "γ": 90.81}, "vCPU_hours": 0.76, "longest_run": "Our DFT code, PBE+U relaxation (24 atoms, 24 k-points, 13 steps): 61 s on 16 vCPUs (Intel Xeon)"}], "hybrid functionals": [{"method": "B3LYP", "program": "our DFT code", "caution": "Some of these results are doubtful; see the notes after them.", "values": {"volume": 29.38, "a": 6.182, "b": 9.922, "c": 12.277, "α": 110.14, "β": 91.19, "γ": 93.34}, "vCPU_hours": 3.1, "longest_run": "Our DFT code, B3LYP relaxation (24 atoms, 12 k-points, 25 steps): 7.4 min on 16 vCPUs (Intel Xeon)"}, {"method": "HSE06", "program": "our DFT code", "caution": "Some of these results are doubtful; see the notes after them.", "values": {"volume": 19.39, "a": 5.82, "b": 9.188, "c": 9.274, "α": 110.17, "β": 91.1, "γ": 90.9}, "vCPU_hours": 1.6, "longest_run": "Our DFT code, HSE06 relaxation (24 atoms, 12 k-points, 12 steps): 84 s on 16 vCPUs (AMD EPYC)"}, {"method": "HSE06", "program": "VASP 6.6.1", "caution": "Some of these results are doubtful; see the notes after them.", "values": {"volume": 19.87, "a": 5.777, "b": 9.378, "c": 9.413, "α": 110.51, "β": 91.88, "γ": 91.93}}, {"method": "HSE06+D3", "program": "our DFT code", "caution": "Some of these results are doubtful; see the notes after them.", "values": {"volume": 14.6, "a": 5.09, "b": 8.638, "c": 8.661, "α": 112.34, "β": 93.07, "γ": 93.4}, "vCPU_hours": 0.69, "longest_run": "Our DFT code, HSE06+D3 relaxation (24 atoms, 12 k-points, 8 steps): 40 s on 16 vCPUs (AMD EPYC)"}, {"method": "HSEsol", "program": "our DFT code", "caution": "Some of these results are doubtful; see the notes after them.", "values": {"volume": 18.51, "a": 5.763, "b": 8.998, "c": 9.13, "α": 110.09, "β": 91.83, "γ": 90.97}, "vCPU_hours": 9.2, "longest_run": "Our DFT code, HSEsol relaxation (24 atoms, 12 k-points, 26 steps): 29 min on 16 vCPUs (AMD EPYC)"}, {"method": "PBE0", "program": "our DFT code", "caution": "Some of these results are doubtful; see the notes after them.", "values": {"volume": 19.35, "a": 5.828, "b": 9.173, "c": 9.255, "α": 110.1, "β": 90.84, "γ": 90.76}, "vCPU_hours": 1.4, "longest_run": "Our DFT code, PBE0 relaxation (24 atoms, 12 k-points, 12 steps): 66 s on 16 vCPUs (AMD EPYC)"}, {"method": "r²SCAN0", "program": "our DFT code", "values": {"volume": 14.81, "a": 5.119, "b": 8.66, "c": 8.693, "α": 111.97, "β": 93.28, "γ": 93.45}, "vCPU_hours": 1.2, "longest_run": "Our DFT code, r²SCAN0 relaxation (24 atoms, 12 k-points, 8 steps): 65 s on 16 vCPUs (AMD EPYC)"}, {"method": "r²SCANh", "program": "our DFT code", "values": {"volume": 14.73, "a": 5.101, "b": 8.667, "c": 8.691, "α": 112.17, "β": 93.43, "γ": 93.7}, "vCPU_hours": 1.1, "longest_run": "Our DFT code, r²SCANh single point with band energies (24 atoms, 16 k-points, bands at 2 k-points): 44 s on 16 vCPUs (Intel Xeon)"}]}, "without_a_value": [{"methods": ["AM05 in VASP"], "why": "It gave no result. The electrons did not reach self-consistency."}, {"methods": ["revTPSS in VASP"], "why": "It gave no result. The structure did not settle into a minimum."}, {"methods": ["r²SCAN-L in VASP"], "why": "Our set-up doesn't run it."}, {"methods": ["OFR2 in VASP"], "why": "Our set-up doesn't run it."}], "notes_on_the_results": {"notes": ["The starting structure is a guess, made by exchanging O and F in an entry of the Crystallography Open Database, with 24 atoms in the primitive cell."], "notes_on_several_methods": [{"methods": ["BLYP", "PBE", "PBEsol", "revPBE", "RPBE", "PBE+U", "B3LYP", "HSE06", "HSEsol", "PBE0"], "note": "Its relaxation moved far from the starting structure, so its bonding may differ from the real crystal's."}, {"methods": ["BLYP", "PBE", "PBEsol", "revPBE", "RPBE", "PBE+U", "B3LYP", "HSE06", "HSEsol", "PBE0"], "note": "Its layers, chains or molecules are all but unbound in this functional, so its volume probably depends on where the relaxation stopped."}, {"methods": ["PBE+D3", "revPBE+D3", "r²SCAN+D3", "HSE06+D3"], "note": "D3's coefficients change steeply with this crystal's size, which may have given it a false cell, energy, modulus or magnetic order."}]}}